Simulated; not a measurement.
{"formula": "Rb3Al2(PO4)3", "space_group": "Cmc2_1", "property": "band gap", "method": {"name": "HSE06, without phonons or spin–orbit coupling, but for the values that name the coupling", "program": "dft"}, "notes": ["Coordinates of k are in the reciprocal axes of the conventional cell.", "The remaining notes are on the crystal's structure and ground state.", "A real form can lie above another if it is made at high pressure or temperature. DFT can also misrank two forms, as r²SCAN puts rutile above anatase, and hcp Co above bcc."], "caution": "The crystal's structure or ground state is in some doubt; see the notes after the results.", "structure": {"cell": {"a": 17.154, "b": 8.56, "c": 8.904}, "sites": [["Rb", "4a", 0, 0.1457, 0], ["Rb", "8b", 0.1137, 0.4482, 0.307], ["Al", "8b", 0.1675, 0.1565, 0.6539], ["P", "4a", 0, 0.2704, 0.5912], ["P", "8b", 0.2053, 0.1687, 0.9912], ["O", "4a", 0, 0.1938, 0.4387], ["O", "4a", 0, 0.4468, 0.5887], ["O", "8b", 0.0713, 0.2108, 0.6893], ["O", "8b", 0.1541, 0.3068, 0.0186], ["O", "8b", 0.1688, 0.0195, 0.059], ["O", "8b", 0.2111, 0.3115, 0.5561], ["O", "8b", 0.2181, 0.1332, 0.8221]], "relaxed_in": "r²SCAN", "starting_structure": "a measured one from the Crystallography Open Database"}, "values": {"band_gap_eV": 6.28, "gap_type": "direct", "valence_top_at": "Γ", "conduction_bottom_at": "Γ", "least_direct_gap_eV": 6.28, "band_gap_with_spin_orbit_eV": 6.28}, "ground_state": {"method": "r²SCAN", "program": "dft", "energy_above_hull_meV_per_atom": 6, "band_gap_eV": 5.19, "magnetic_order": "none"}, "notes_on_the_results": {"notes": ["The valence bands are as high at the zone-boundary point k = (1, 0, 0), to within 0.01 eV.", "Spin–orbit coupling doesn't change the gap in r²SCAN on this structure, and so is taken not to change HSE06's.", "The remaining notes are on the crystal's structure and ground state.", "The crystal lies 6 meV per atom above another structure of this formula, one built by analogy with a form of Tl₃Al₂P₃O₁₂, in space group Pnma."], "on_the_method": {"known_error": "In our tests on 19 crystals other than halides to which it gave over 6 eV, HSE06 missed the measured gap, mostly an edge of absorption, by 0.65 eV on average, and was usually too narrow."}}, "run_times": {"this_property": ["HSE06 single point with band energies (40 atoms, 3×3×3 k-mesh, bands at 5 k-points): 68 s on 32 vCPUs (AMD EPYC).", "r²SCAN+SOC single point with band energies (40 atoms, 3×3×3 k-mesh, with a search for the band edges over many further k-points): 2.9 min on 16 vCPUs (AMD EPYC).", "Together these used 82 vCPU-minutes.", "Of these, the runs added for a study of the band edges with spin–orbit coupling (methods run: r²SCAN+SOC) used 46 vCPU-minutes.", "A calculation may also rest on runs that weren't added for it."]}}